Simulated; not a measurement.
{"formula": "Sr3Sc2O6", "space_group": "I4/mmm", "property": "vacancy", "of": {"defect": "Sc vacancy", "charge": 0}, "method": {"name": "r²SCAN supercell, relaxed in a fixed cell", "program": "dft", "known_error": "In 25 pure metals the vacancy's energy was 0.3 eV from the measured one on average and up to 1.1 eV off, and five vacancies other than O's in compounds with a gap were 0.2 to 1.1 eV too low; no alloy or metallic compound was checked, and of magnetic compounds only two oxides, whose O vacancies were 0.3 and 0.9 eV too high."}, "notes": ["It is in a supercell of 99 atoms that repeats every 12.2 Å.", "In the compound the chemical potential of Sc is at most its element's, and wherever it is lower, the vacancy costs less by as much.", "Only the neutral defect was calculated, though in a crystal with a gap a charged one may cost less.", "The remaining notes are on the crystal's structure and ground state.", "The gap in r²SCAN is typically 20 to 30% too narrow, by our tests."], "caution": "Some of these results are doubtful; see the notes after them.", "values": {"formation_energy_with_its_atom_put_in_its_element_eV": 12.15, "the_same_with_no_atom_moved_eV": 13.92, "element_as": "hcp Sc (space group P6_3/mmc, ferromagnetic in r²SCAN, unlike the real metal; the moments lower that metal by about 40 meV per Sc atom)", "change_of_net_moment_muB": null}, "structure": {"cell": {"a": 4.056, "c": 20.066}, "sites": [["Sr", "2a", 0, 0, 0], ["Sr", "4e", 0, 0, 0.1811], ["Sc", "4e", 0, 0, 0.3986], ["O", "4e", 0, 0, 0.3013], ["O", "8g", 0, 0.5, 0.0826]], "relaxed_in": "r²SCAN", "starting_structure": "a calculated one, made by putting other elements into a structure from the Materials Project or the Crystallography Open Database and relaxing it with the learned potential PET-OMat"}, "ground_state": {"method": "r²SCAN", "program": "dft", "energy_above_hull_meV_per_atom": 35, "magnetic_order": "none"}, "notes_on_the_results": {"notes": ["Relaxing moves the nearest atoms: 5 O by 0.17 Å outwards. The distances that shorten by 0.4 Å or more, to under 3.6 Å, are 4 Sr–Sr from 4.06 to 3.54 Å and 2 O–O from 4.06 to 3.52 Å.", "It has no moment in this cell, where both spins share an odd number of electrons equally, though a lone vacancy would have at least one unpaired. A state with 2.1 μB lies 0.14 eV lower in this cell. It was set aside, since it lies higher once each has its estimated correction for band filling. That estimate is rough for such a vacancy, so its moment is unsure. The crystal's gap in r²SCAN is 3.03 eV, and the vacancy leaves 3.0 holes in the valence band or near it. Electrons or holes crowd the band of so small a cell, and an estimate of that, 1.07 eV, has been taken off the energy. Even so, the vacancy's energy can lie 0.5 eV from a lone one's.", "Many real oxides, nitrides and halides trap a hole on one or two anions beside a cation's vacancy, and a functional without exact exchange tends to spread it. So such a vacancy's empty levels may lie much deeper in the gap, and nothing here shows that it is a shallow acceptor.", "One Sr lies 8.4 Å away, about as far as the supercell reaches, yet its bond to one O, which is 6.1 Å from the defect, goes from 2.73 to 2.62 Å. So the distortion may be that of the defect and its copies together, and a lone one's may differ. A learned potential (PET-OMat) gave DFT its first guess. It also pushed the atoms around this vacancy to look for other minima, and the lowest that it reached in that way led DFT to a higher form. From the undistorted crystal, DFT reached the same energy. Four further starting structures for DFT had a new bond between two of the vacancy's anions, or one anion moved into the empty site. Those gave no clearly lower form. Also relaxed: the same site from a pushed guess, 0.05 eV higher, but 1.02 eV lower without our estimates for crowded bands (its largest move is O's 2.27 Å and its shortest new contact is O–O at 1.34 Å); the same site from a starting structure with an anion in the empty site, 0.33 eV higher, but 0.75 eV lower without our estimates for crowded bands (its largest move is O's 1.23 Å and its shortest new contact is O–O at 1.35 Å); the same site from a starting structure with bonded anions, 0.37 eV higher, but 0.71 eV lower without our estimates for crowded bands (its largest move is O's 0.76 Å and its shortest new contact is O–O at 1.35 Å)."]}, "run_times": {"this_property": ["The learned potential PET-OMat, relaxations of a supercell with a vacancy (98 atoms, 1 defect position): 80 s on 16 vCPUs (Intel Xeon).", "r²SCAN relaxation in a fixed cell, 15 runs (9 k-points): from 47 s (98 atoms, 6 steps) to 6.5 min (98 atoms, spin-polarised, 21 steps) on 16 vCPUs (AMD EPYC), summing to 39 min.", "r²SCAN single point, 19 runs: from 28 s (98 atoms, 9 k-points) to 1.9 min (98 atoms, 9 k-points, spin-polarised) on 16 vCPUs, summing to 23 min.", "r²SCAN single point, 2 runs (11 atoms): 6 s (81 k-points) and 6 s (144 k-points) on 4 vCPUs (AMD EPYC).", "r²SCAN single point (98 atoms, 9 k-points, spin-polarised): 7.2 min on 4 vCPUs (Intel Xeon).", "Together these used 17 vCPU-hours.", "Its runs, timed or not, include those on the perfect crystal, but not any shared ones behind its element's energy."]}}